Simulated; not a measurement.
{"formula": "SnF2", "space_group": "P2_12_12_1", "property": "Pockels effect", "method": {"name": "r²SCAN perturbation theory for χ⁽²⁾, the Raman tensors, the Born charges and the vibrations at Γ, in a clamped cell at 0 K and at low optical frequency", "program": "The DFT code, with our own scripts for combining those by Veithen, Gonze and Ghosez's formula", "known_error": "In our tests on ten bulk crystals with gaps over 1.5 eV in r²SCAN, a main entry was typically 16% from the measured one and 0.6 to 1.3 times it, but three or four times off against films of AlN and GaN, and other entries were rougher."}, "notes": ["r is in Voigt's notation, with x, y and z along a, b and c. Symmetry gives the entries that aren't listed, and all change sign in the inverted crystal.", "Each largest value is over all polarisations of the light and directions of the field. The field's sense, which isn't given, is the one that makes r positive, and its parts' signs follow that.", "A field E changes the refractive index n by −n³rE/2.", "The values leave out spin–orbit coupling.", "The remaining notes are on the crystal's structure and ground state.", "A real form can lie above another if it is made at high pressure or temperature. DFT can also misrank two forms, as r²SCAN puts rutile above anatase, and hcp Co above bcc.", "The gap of a halide in r²SCAN is typically 25 to 35% too narrow, by our tests."], "caution": "Some of these results are doubtful; see the notes after them.", "structure": {"cell": {"a": 4.943, "b": 5.164, "c": 8.584}, "sites": [["Sn", "4a", 0.2446, -0.0005, 0.3773], ["F", "4a", 0.0437, 0.6252, 0.4698], ["F", "4a", 0.1039, 0.2637, 0.7159]], "relaxed_in": "r²SCAN", "starting_structure": "a calculated one from the Materials Project"}, "values": {"largest_r_pm_per_V": 1.0, "largest_n3r_pm_per_V": 5.9, "largest_n3r_over_the_permittivity_along_the_field_pm_per_V": 0.5, "of_the_largest_r": {"light_polarised": "at θ = 45° from z and φ = 90° from x", "field": "along a", "electrons_part_pm_per_V": -0.08, "ions_part_pm_per_V": 1.07, "clamped_permittivity_along_the_field": 11.8, "vibrations_that_give_most": [{"frequency_cm-1": 95, "part_pm_per_V": 0.92, "kinetic_energy": "80% on Sn and 20% on F"}, {"frequency_cm-1": 369, "part_pm_per_V": -0.5, "kinetic_energy": "87% on F and 13% on Sn"}, {"frequency_cm-1": 46, "part_pm_per_V": -0.46, "kinetic_energy": "90% on F"}]}, "r_pm_per_V": {"r41": 1.0, "r63": -0.65, "r52": -0.63}, "electrons_parts_pm_per_V": {"r41": -0.08, "r63": -0.08, "r52": -0.08}, "ions_parts_pm_per_V": {"r41": 1.07, "r63": -0.57, "r52": -0.55}, "refractive_indices_for_light_polarised": {"along a": 1.785, "along b": 1.807, "along c": 1.808}}, "ground_state": {"method": "r²SCAN", "program": "dft", "energy_above_hull_meV_per_atom": 8, "magnetic_order": "none"}, "notes_on_the_results": {"notes": ["The electrons' response keeps r²SCAN's own gap, which is about 3.9 eV on its k-mesh, though a mesh can miss the band edges. The cell is clamped, as above its acoustic resonances, so the part that a piezoelectric strain adds is left out.", "An error of 0.06 eV/Å² in the force constants could change the largest r by up to about 0.22 pm/V.", "The product n³r is largest for about the same light and field as r.", "The ratio of n³r to the clamped permittivity along the field is largest for about the same light and field as r.", "The remaining notes are on the crystal's structure and ground state.", "The crystal lies 8 meV per atom above another structure of this formula, one from our own calculations in space group Pbcn."]}, "run_times": {"this_property": ["r²SCAN DFPT Raman tensors and χ⁽²⁾ with their ground state (12 atoms, 24 k-points, 60-point k-mesh for the density and further k-points of its own for the field's response): 43 s on 16 vCPUs (AMD EPYC).", "r²SCAN DFPT Γ-point phonons, permittivity and Born charges with their ground state (12 atoms, 48 k-points, further k-points of its own for the field's response): 34 s on 16 vCPUs (AMD EPYC).", "Together these used 21 vCPU-minutes."]}}